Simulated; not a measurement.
{"formula": "As2Te3O11", "space_group": "P-1", "property": "Seebeck coefficient against doping and temperature", "of": {"carriers": "electrons"}, "method": {"name": "Boltzmann equation at a constant relaxation time, on HSE06's bands with spin–orbit coupling, as our own script fitted them to its levels and r²SCAN's", "program": "The DFT code and BoltzTraP2 26.3.1", "known_error": "In our only tests with gaps over 1 eV in r²SCAN, on three oxides and TiCoSb, whose gaps reach 2.2 eV, it fell short of all 14 measured coefficients, typically by a third. Our checks add no k-points between the lines that a note describes, so a value can occasionally be off by several times what they show, above all where many bands cross near an edge, as in a supercell."}, "notes": ["Each mass is that of one parabolic band with as many electrons and the same conductivity or Seebeck coefficient.", "The values without an axis are for grains of all orientations side by side. In so low a symmetry the axes are the conductivity's principal ones, which are found anew at each doping and temperature.", "While one sign of carrier conducts, the coefficient depends on how the relaxation time changes with energy, and not on its length. The second set of values has scattering in proportion to the density of states, which in doped crystals missed measurements by more, nearly always falling short, and sometimes had the wrong sign.", "The highest power factor is sought among the dopings of 10¹⁷ to 10²¹ per cm³ that give the coefficient the carriers' own sign, and leave the Fermi level within 0.5 eV of the gap.", "Doping only moves the Fermi level in the static crystal's bands, which is crude at 10²¹ per cm³. Phonon drag and polarons are left out, and whether the crystal can be so doped or so heated isn't calculated.", "The remaining notes are on the crystal's structure and ground state.", "The gap in r²SCAN+rVV10 is typically 20 to 30% too narrow, by our tests."], "structure": {"cell": {"a": 6.539, "b": 7.63, "c": 10.301, "alpha": 68.09, "beta": 82.15, "gamma": 77}, "sites": [["As", "2i", 0.1869, 0.096, 0.1122], ["As", "2i", 0.3082, 0.3871, 0.3912], ["Te", "2i", 0.1843, 0.7559, 0.5182], ["Te", "2i", 0.2721, 0.6022, 0.8474], ["Te", "2i", 0.2888, 0.0445, 0.7941], ["O", "2i", 0.0308, 0.9323, 0.1516], ["O", "2i", 0.0543, 0.3113, 0.1167], ["O", "2i", 0.153, 0.2222, 0.4419], ["O", "2i", 0.1684, 0.5978, 0.4031], ["O", "2i", 0.2059, 0.5322, 0.6834], ["O", "2i", 0.2416, 0.8473, 0.6893], ["O", "2i", 0.2996, 0.1491, 0.9454], ["O", "2i", 0.3298, 0.7923, 0.9303], ["O", "2i", 0.3756, 0.9963, 0.2284], ["O", "2i", 0.4086, 0.4332, 0.2249], ["O", "2i", 0.4952, 0.2972, 0.5115]], "relaxed_in": "r²SCAN+rVV10", "starting_structure": "a calculated one from the Materials Project"}, "values": {"net_doping_per_cm3": [1e+18, 1e+19, 1e+20, 1e+21], "seebeck_coefficient_microvolt_per_K": {"300 K": [-552, -354, -161, -36], "600 K": [-625, -427, -232, -79], "900 K": [-678, -480, -284, -118]}, "seebeck_coefficient_with_scattering_by_density_of_states_microvolt_per_K": {"300 K": [-525, -327, -134, 15], "600 K": [-584, -386, -188, -13], "900 K": [-624, -426, -228, -49]}, "seebeck_coefficient_by_axis_microvolt_per_K": {"best conducting": {"300 K": [-546, -348, -157, -35], "600 K": [-621, -423, -228, -73], "900 K": [-673, -475, -279, -110]}, "second": {"300 K": [-570, -372, -177, -35], "600 K": [-639, -441, -244, -88], "900 K": [-692, -494, -298, -130]}, "third": {"300 K": [-547, -349, -152, -41], "600 K": [-610, -412, -215, -89], "900 K": [-670, -472, -277, -130]}}, "conductivity_over_relaxation_time_1e18_per_ohm_m_s": {"300 K": [0.025, 0.25, 2.5, 16], "600 K": [0.022, 0.22, 2.1, 15], "900 K": [0.018, 0.18, 1.8, 13]}, "conductivity_over_relaxation_time_by_axis_1e18_per_ohm_m_s": {"best conducting": {"300 K": [0.05, 0.5, 4.8, 30], "600 K": [0.042, 0.42, 4.0, 27], "900 K": [0.034, 0.34, 3.3, 24]}, "second": {"300 K": [0.018, 0.18, 1.9, 14], "600 K": [0.018, 0.18, 1.8, 13], "900 K": [0.016, 0.16, 1.5, 12]}, "third": {"300 K": [0.0084, 0.083, 0.81, 3.3], "600 K": [0.0067, 0.067, 0.63, 3.5], "900 K": [0.0052, 0.052, 0.49, 3.5]}}, "fermi_level_above_the_conduction_band_bottom_eV": {"300 K": [-0.11, -0.05, 0.03, 0.21], "600 K": [-0.26, -0.14, -0.01, 0.19], "900 K": [-0.45, -0.27, -0.08, 0.16]}, "conductivity_mass_in_electron_masses": {"300 K": [1.1, 1.1, 1.1, 1.8], "600 K": [1.3, 1.3, 1.3, 1.9], "900 K": [1.5, 1.6, 1.6, 2.1]}, "seebeck_mass_in_electron_masses": {"300 K": [1.6, 1.6, 1.5, 1.2], "600 K": [1.4, 1.4, 1.4, 1.4], "900 K": [1.4, 1.4, 1.4, 1.5]}, "highest_power_factor_over_relaxation_time_1e10_W_per_m_K2_s": {"300 K": 6.5, "600 K": 13, "900 K": 20}, "doping_at_that_power_factor_per_cm3": {"300 K": 1e+20, "600 K": 2e+20, "900 K": 5e+20}, "seebeck_coefficient_at_that_power_factor_microvolt_per_K": {"300 K": -161, "600 K": -167, "900 K": -163}, "gap_of_these_bands_eV": 4.59}, "ground_state": {"method": "r²SCAN+rVV10", "program": "dft", "energy_above_hull_meV_per_atom": 0, "magnetic_order": "none"}, "notes_on_the_results": {"notes": ["The bands are r²SCAN's, corrected by a fit to HSE06's own levels at 37 k-points. Near the edges the fit misses a point that is left out of it by about 4 meV, on average.", "The bands have a gap of 4.59 eV, against a gap of 3.75 eV in r²SCAN with spin–orbit coupling.", "Within 0.3 eV of their bottom, the conduction bands have minima at the zone-boundary point k = (0.5, 0.5, 0) (one valley) and at the zone-boundary point k = (0.5, 0.5, 0.5) (one valley, 0.17 eV higher). Here k is in the reciprocal axes of the conventional cell. Valleys with a barrier of under 15 meV between them count as one. Where two bands cross, the interpolation can make the crossing look like a valley.", "The sums count the calculated bands' states within 1.2 eV of the band edges, with BoltzTraP2's limit on the Fermi function's argument (fd._FD_XMAX) set to 60. For the second set, our script finds the mean squared velocity at each energy in bins of 0.005 meV, on up to eight randomly shifted k-meshes.", "BoltzTraP2 interpolated the bands from 561 k-points that symmetry leaves distinct, and misses further points near the edges by about 1 meV. The crystal's lattice planes lie up to 9.5 Å apart, so each k-point near a band edge was put on a line of 12 across the zone, at right angles to those planes. As a check, the sums were repeated with lines of half as many, and with a Fourier series that is smoother from one line to the next, each time with other random shifts. That changes the given tables of Seebeck coefficients and conductivities by 3% or less, with a coefficient's size taken as at least 86 μV/K and at most 500."]}, "run_times": {"this_property": ["r²SCAN single point, 2 runs (32 atoms): 9 s (24 k-points) and 22 s (90 k-points) on 16 vCPUs (AMD EPYC).", "r²SCAN single point with band energies, 3 runs (32 atoms, 24 k-points): from 15 s (bands at 37 k-points) to 28 s (bands at 30 k-points) on 16 vCPUs (AMD EPYC), summing to 61 s.", "r²SCAN+SOC single point with band energies, 6 runs (32 atoms, 24 k-points): from 40 s (bands at 7 k-points) to 2.5 min (bands at 50 k-points) on 16 vCPUs (Intel Xeon), summing to 11 min.", "Gaussian-process model of a hybrid's correction to the bands, 3 runs: 2 s each on 4 vCPUs (AMD EPYC), summing to 6 s.", "HSE06+SOC single point with band energies, 5 runs (32 atoms, 12 k-points, bands at 6 k-points, light settings): 2.6 to 4.4 min each on 32 vCPUs (Intel Xeon), summing to 17 min.", "r²SCAN+SOC single point with band energies, 7 runs (32 atoms, 24 k-points): from 88 s to 4.7 min (both of those: bands at 54 k-points) on 16 vCPUs (Intel Xeon), summing to 20 min.", "BoltzTraP2, band interpolation and Boltzmann transport, 3 runs (32 atoms): from 16 s to 20 s (both of those: 15 bands, 561 irreducible k-points) on 4 vCPUs (AMD EPYC), summing to 55 s.", "BoltzTraP2, band interpolation and search for valleys (32 atoms, 15 bands, 188 irreducible k-points): 3 s on 4 vCPUs (AMD EPYC).", "Together these used 18 vCPU-hours."]}}